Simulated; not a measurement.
{"formula": "Sr2Au", "space_group": "Pnma", "property": "orbital make-up of the electronic states", "method": {"name": "r²SCAN, with Löwdin's projections of the states", "program": "our DFT code", "known_error": "In our tests on 61 crystals, our DFT code and VASP agreed within 0.05 eV on a centre and 1 point on a share nine times in ten, but another choice of orbitals often changes a share by 10 to 60% of itself, and typically moves a centre by 0.1 eV, or by 0.3 for an early metal's d and 0.7 for a metal's p."}, "notes": ["Our DFT code projects the states on free atoms' orbitals, made orthogonal by Löwdin's method, and our own script averages over energy, so counts and shares are approximate.", "A shell's centre is the mean energy of the middle 80% of its filled states, over all its element's atoms, and its marks are the means around their 10% and 90% points. Its count includes its share of the bonds, so a formally empty shell has one too.", "Energies are from the Fermi level, and states are counted down to −12 eV. A shell may have gaps between its marks, so its centre is a mean and needn't be a level. Weight in a distant band can pull a mark far out, and the centre too.", "Densities of states are of both spins, and are converged to about 5%, except beside narrow peaks and in dips. Those at the Fermi level are averaged over about 0.1 eV, so beside a steep edge they take in its tail.", "The rest of the states lies in shells that aren't named, such as most elements' outer s, or in no orbital, as between the atoms. Most metals' empty p shells aren't projected on, so their neighbours' counts and shares take in part of that weight.", "The empty d shell of Sr is projected on for the shares, and not for the counts.", "The d shell of Sr is wide enough to take in part of the neighbours' states, so its weight at the Fermi level can be too high.", "These states are calculated without spin–orbit coupling, which would split Au 5d."], "caution": "The crystal's structure or ground state is in some doubt; see the notes after the results.", "values": {"filled_shells": {"Au 5d": {"electrons_per_atom": 9.9, "centre_eV": -4.62, "lower_mark_eV": -4.7, "upper_mark_eV": -4.5}}, "states_at_the_fermi_level_per_eV_per_atom": 0.8, "mean_states_per_eV_per_atom_in_ranges_from_the_fermi_level": {"−1.5 to 0 eV": 0.53, "−0.3 to 0 eV": 0.74, "0 to 0.3 eV": 0.89, "0 to 1.5 eV": 0.93}, "shares_at_the_fermi_level_percent": {"Sr 4d": 69, "Au 5d": 2, "the rest": 29}, "states_at_the_fermi_level_per_eV_per_atom_of_its_element": {"Sr 4d": 0.83, "Au 5d": 0.041}}, "structure": {"cell": {"a": 8.358, "b": 4.95, "c": 10.113}, "sites": [["Sr", "4c", 0.0158, 0.25, 0.163], ["Sr", "4c", 0.1432, 0.25, 0.575], ["Au", "4c", 0.2485, 0.25, 0.89]], "relaxed_in": "r²SCAN", "starting_structure": "a calculated one from the Alexandria database"}, "ground_state": {"method": "r²SCAN", "program": "our DFT code", "energy_above_hull_meV_per_atom": 38, "magnetic_order": "none"}, "notes_on_the_results": {"notes": ["Within 1.5 eV of the Fermi level the density of states, per eV and atom and averaged over about 0.1 eV, is highest (1.24) at the upper end of that range. Within 1.5 eV of the Fermi level it is lowest (0.29) at −0.70 eV.", "The remaining notes are on the crystal's structure and ground state.", "Another structure of this formula, one built by analogy with a form of SrCaAu, in space group Pbca, lies 38 meV per atom below the crystal."]}, "run_times": {"this_property": ["Our DFT code, r²SCAN single point with density of states, 2 runs (12 atoms, 140 k-points, 728-point k-mesh for the density of states): 52 to 89 s each on 16 vCPUs (Intel Xeon).", "Of these, the runs added for the analysis of the shells (methods run: r²SCAN) used 24 vCPU-minutes.", "Of these, the runs added for the analysis of the Fermi level (methods run: r²SCAN) used 14 vCPU-minutes.", "A calculation may also rest on runs that weren't added for it."]}}